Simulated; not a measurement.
{"formula": "Li2SnP2O7", "space_group": "P-1", "property": "Mössbauer parameters", "of": {"nucleus": "119Sn"}, "method": {"name": "r²SCAN", "program": "dft", "known_error": "In our tests its isomer shifts missed 27 measured ones by 0.12 mm/s on average, and its splittings were typically a quarter off, and too large for tin(II)."}, "notes": ["The parameters are for atoms at rest. Velocities are for the γ ray of 23.87 keV. The splitting has the sign of eQVzz, for the excited level's tabulated quadrupole moment Q of −132 mb (Stone, IAEA, INDC(NDS)-0833, 2021).", "The isomer shift is against CaSnO₃ or SnO₂, from the density at the nucleus by a straight line that is fitted to the measured shifts of 27 sites. How well it ranks similar crystals hasn't been tested.", "Spin–orbit coupling is left out, which can move the gradients at and beside Sn. In our tests it moved some heavy elements' by next to nothing, and Bi's in Bi₂Se₃ by over half.", "The remaining notes are on the crystal's structure and ground state.", "The gap in r²SCAN is typically 20 to 30% too narrow, by our tests."], "structure": {"cell": {"a": 5.139, "b": 7.525, "c": 8.542, "alpha": 114.03, "beta": 91.87, "gamma": 88.43}, "sites": [["Li", "2i", 0.1755, 0.1556, 0.0982], ["Li", "2i", 0.1915, 0.1346, 0.5011], ["Sn", "2i", 0.2637, 0.7279, 0.1887], ["P", "2i", 0.2862, 0.5597, 0.7874], ["P", "2i", 0.3177, 0.8832, 0.7011], ["O", "2i", -0.0032, 0.407, 0.1685], ["O", "2i", 0.1644, 0.9744, 0.8626], ["O", "2i", 0.1857, 0.8996, 0.5462], ["O", "2i", 0.3444, 0.651, 0.6524], ["O", "2i", 0.3649, 0.3428, 0.6974], ["O", "2i", 0.3962, 0.0511, 0.2777], ["O", "2i", 0.4708, 0.6593, 0.9431]], "relaxed_in": "r²SCAN", "starting_structure": "a calculated one from the Materials Project"}, "values": {"sites": {"Sn": {"isomer_shift_mm_per_s": 4.05, "quadrupole_splitting_mm_per_s": 1.12, "Vzz_1e21_V_per_m2": -13.1, "asymmetry": 0.43, "Vzz_axis": "at 43° to its shortest bond (to O)"}}}, "ground_state": {"method": "r²SCAN", "program": "dft", "energy_above_hull_meV_per_atom": 29, "magnetic_order": "none"}, "notes_on_the_results": {"notes": ["By Löwdin's projections, Sn's valence shell holds 1.82 s and 1.12 p electrons, of which the p orbital along the axis of Vzz holds 0.46 electrons, and the two across it 0.33 each on average. These counts move charge from anions to cations, so they compare only between sites with like neighbours, and to about 0.03 electron. In our tests an imbalance of under 0.2 electron followed the gradient poorly. In a few test crystals an s electron was worth about +3.6 mm/s of shift, and a p electron −0.4.", "The remaining notes are on the crystal's structure and ground state.", "Another structure of this formula, one from the Materials Project in space group C2/c, lies 10 meV per atom below the crystal."]}, "run_times": {"this_property": ["r²SCAN single point with electric field gradients (24 atoms, 144 k-points): 19 s on 16 vCPUs (Intel Xeon).", "r²SCAN single point (24 atoms, 144 k-points): 17 s on 16 vCPUs (Intel Xeon).", "Together these used 9.6 vCPU-minutes."]}}